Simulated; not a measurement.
{"formula": "VCrCo6", "space_group": "P-6m2", "property": "relaxed structure and formation energy", "method": {"name": "r²SCAN", "program": "dft", "known_error": "On magnetic metals in our tests, it missed measured formation enthalpies by 0.08 eV per atom and volumes by 2% on average. Its competing phases and elements may have used any of our builds. Put on one zero, their energies agreed within 0.13 meV per atom in nine of ten, but about one magnetic run in fifty ended in another state."}, "notes": ["A learned potential took the relaxation's first steps, and DFT finished it. No distortion of lower symmetry was looked for, except any that an order of spins or orbitals brings, so the crystal may be unstable against one.", "The hull is built from a list of measured and predicted phases of these elements, in the same method. Most of those were relaxed by a learned potential and then loosely by DFT, which in a few left the potential's cell as it was.", "In our tests the cohesive energies of 22 transition metals missed by 0.4 eV per atom on average, and a compound carries its elements' errors in proportion.", "The states at the Fermi level are averaged over about 0.1 eV.", "A label such as Co1 counts that element's sites, in the structure's order.", "The formation energy is relative to bcc V, antiferromagnetic bcc Cr and ferromagnetic fcc Co (lower in r²SCAN than its usual form).", "Our list of phases has no other structure of this formula, so none was compared.", "r²SCAN puts the magnetic metals Cr, Fe and Co too low in energy beside many of their compounds, so one that has been made can seem unstable, most of all where that element is among its competing phases. In our tests, the formation energies of CoSb, Co₂P, Zr₂Co, HfCo₂, FeGe, FeSi and Cr₃Si lay about 0.1 to 0.2 eV per atom above measured ones, but those of Pt's alloys with Cr or Fe (CrPt₃, FePt, FePt₃ and Fe₃Pt) lay about as far below.", "r²SCAN can give a metal moments that are too large, or that the real one lacks, and can choose the wrong order."], "structure": {"cell": {"a": 5, "c": 4.046}, "sites": [["V", "1a", 0, 0, 0], ["Cr", "1d", "1/3", "2/3", 0.5], ["Co", "3j", 0.5022, 0.4978, 0], ["Co", "3k", 0.8289, 0.1711, 0.5]], "relaxed_in": "r²SCAN", "before_relaxation": {"source": "a calculated one, made by putting other elements into a structure from the Materials Project or the Crystallography Open Database and relaxing it with the learned potential PET-OMat", "space_group": "P-6m2", "cell": {"a": 4.991, "c": 3.987}, "sites": [["V", "1a", 0, 0, 0], ["Cr", "1d", "1/3", "2/3", 0.5], ["Co", "3j", 0.5006, 0.4994, 0], ["Co", "3k", 0.8302, 0.1698, 0.5]]}}, "values": {"formation_energy_eV_per_atom": 0.057, "energy_above_hull_meV_per_atom": 95, "cohesive_energy_eV_per_atom": 4.51, "band_gap_eV": 0.0, "states_at_fermi_level_per_eV_per_atom": 0.75, "unenhanced_sommerfeld_coefficient_mJ_per_K2_per_mol_of_atoms": 1.76, "density_g_per_cm3": 8.65, "volume_Å3_per_atom": 10.95, "magnetic_order": "ferrimagnetic", "kind_of_order_is_decided_in_this_method": true, "net_moment_μB_per_formula_unit": 3.42, "dimensions_of_bonding": 3, "is_polar": false, "nearest_neighbours_Å": {"Co–Co": 2.43, "Cr–Co": 2.5, "V–Co": 2.5}, "neighbours": {"V": "12 Co (6 at 2.50 and 6 at 2.51 Å) [anticuboctahedron]", "Cr": "12 Co at 2.50 Å [anticuboctahedron]", "Co1": "8 Co (6 at 2.47 and 2 at 2.53 Å), 2 Cr at 2.50 Å and 2 V at 2.50 Å [anticuboctahedron]", "Co2": "8 Co (2 at 2.43, 4 at 2.47 and 2 at 2.57 Å), 2 Cr at 2.50 Å and 2 V at 2.51 Å [anticuboctahedron]"}, "shortest_distances_of_other_pairs_Å": {"V–Cr": 3.53}, "lowest_mixture_of_other_formulas": [{"formula": "Co", "share_of_atoms": 0.625}, {"formula": "VCo", "space_group": "Pm-3m", "share_of_atoms": 0.25, "formation_energy_eV_per_atom": -0.155, "structure_is_from": "the Materials Project"}, {"formula": "Cr", "share_of_atoms": 0.125}], "energy_above_that_mixture_meV_per_atom": 95}, "run_times": {"relaxation_and_ground_state": ["The learned potential PET-OMat, first guess at the structure, which DFT may not use (8 atoms): 6 s on 4 vCPUs (Intel Xeon).", "r²SCAN single point (8 atoms, 150 k-points, spin-polarised): 2.5 min on 4 vCPUs (Intel Xeon Platinum 8488C).", "r²SCAN single point, 4 runs (8 atoms, 441 k-points, spin-polarised, light settings): 57 s to 2.3 min each on 16 vCPUs (AMD EPYC), summing to 5.6 min.", "r²SCAN relaxation (8 atoms, 640 k-points, spin-polarised, 6 steps): 32 s on 4 vCPUs (Intel Xeon 6975P-C).", "r²SCAN relaxation, 3 runs (8 atoms, spin-polarised): from 27 s (420 k-points, 8 steps) to 45 s (576 k-points, 9 steps) on 16 vCPUs (AMD EPYC), summing to 1.8 min.", "r²SCAN single point, 32 runs (8 atoms): from 9 s (441 k-points, light settings) to 1.8 min (441 k-points, spin-polarised, light settings) on 4 vCPUs, summing to 21 min.", "r²SCAN single point, 10 runs (spin-polarised, light settings): from 9 s (16 atoms, 245 k-points) to 22 s (8 atoms, 441 k-points) on 16 vCPUs (AMD EPYC), summing to 2.7 min.", "r²SCAN single point, with its SCF unconverged, 3 runs (8 atoms, 441 k-points, spin-polarised, light settings): 4.8 to 6.3 min each on 4 vCPUs (AMD EPYC), summing to 17 min.", "r²SCAN single point with band energies (8 atoms, 1,200 k-points, bands at 209 k-points, spin-polarised): 61 s on 4 vCPUs (AMD EPYC).", "Together these used 5.5 vCPU-hours."]}}